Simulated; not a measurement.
{"series": "Splitting the dimer of MCl2(OMe), in the gas", "what_changes": "the central atom, M", "about": "These values are gathered from the members' own records, and the series may have further members that aren't given here. A pair of members is compared in the methods that have both. The methods disagree on it if two put it in opposite orders, each by more than any stated margin, and it's otherwise too close to tell if one is within that margin. Signs are counted likewise. A percentage is null where the mean size is within the margin. Agreement between methods doesn't show that they're right.", "quantities": [{"quantity": "the reaction's enthalpy at 298 K, in kJ/mol", "methods_and_checks": ["Single points, in Gaussian bases, on PBE0-D3(BJ) structures, with shared vibrational and spin–orbit terms. CCSD(T) is in a triple-zeta basis, with MP2's correction to quadruple zeta. A member may never have been made. The check that follows covers only the members that are marked as within it. On 20 measured enthalpies of splitting dimers (halides of Li, Na, K, Al, Ga, In, Sn and Fe, and Al2Me6), ωB97M-V is off by a mean of 5 kJ/mol (3.1%), and passes the marks that were set beforehand."], "members": [{"member": "BCl2(OMe)", "note": "The dimer is bridged by 2 OMe.", "ωB97M-V": 39.4, "PBE0-D3(BJ)": 36.1, "r²SCAN-D4": 28.3, "ωB97M(2)": 38.6, "CCSD(T)": 40.2}, {"member": "AlCl2(OMe)", "note": "The dimer is bridged by 2 OMe.", "ωB97M-V": 288.1, "PBE0-D3(BJ)": 287.6, "r²SCAN-D4": 287.7, "ωB97M(2)": 287.3, "CCSD(T)": 291.5}, {"member": "GaCl2(OMe)", "note": "The dimer is bridged by 2 OMe.", "ωB97M-V": 223.4, "PBE0-D3(BJ)": 215.3, "r²SCAN-D4": 220.1, "ωB97M(2)": 225.3, "CCSD(T)": 229.9}, {"member": "InCl2(OMe)", "note": "The dimer is bridged by 2 OMe.", "ωB97M-V": 239.2, "PBE0-D3(BJ)": 225.9, "r²SCAN-D4": 231.6, "ωB97M(2)": 241.9, "CCSD(T)": 242.9}], "agreement": {"margin": 4.0, "all methods": {"on_each_member's_sign": {"agree": 4, "disagree": 0}, "on_each_pair's_order": {"agree": 6, "disagree": 0}}, "PBE0-D3(BJ) against ωB97M-V": {"on_each_member's_sign": {"agree": 4, "disagree": 0}, "on_each_pair's_order": {"agree": 6, "disagree": 0}, "mean_difference": -6.3, "mean_absolute_difference_as_percent_of_the_mean_size": 3.2, "mean_absolute_difference_in_changes_between_members_as_percent_of_their_mean_size": 5.7}, "r²SCAN-D4 against ωB97M-V": {"on_each_member's_sign": {"agree": 4, "disagree": 0}, "on_each_pair's_order": {"agree": 6, "disagree": 0}, "mean_difference": -5.6, "mean_absolute_difference_as_percent_of_the_mean_size": 2.8, "mean_absolute_difference_in_changes_between_members_as_percent_of_their_mean_size": 4.8}, "ωB97M(2) against ωB97M-V": {"on_each_member's_sign": {"agree": 4, "disagree": 0}, "on_each_pair's_order": {"agree": 6, "disagree": 0}, "mean_difference": 0.75, "mean_absolute_difference_as_percent_of_the_mean_size": 0.8, "mean_absolute_difference_in_changes_between_members_as_percent_of_their_mean_size": 1.7}, "CCSD(T) against ωB97M-V": {"on_each_member's_sign": {"agree": 4, "disagree": 0}, "on_each_pair's_order": {"agree": 6, "disagree": 0}, "mean_difference": 3.6, "mean_absolute_difference_as_percent_of_the_mean_size": 1.8, "mean_absolute_difference_in_changes_between_members_as_percent_of_their_mean_size": 2.3}}}]}